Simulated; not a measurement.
{"material": "amorphous B₂Si₂O₇ on 4H-SiC", "family": "amorphous insulators on GaN and silicon carbide", "design": {"channel": "4H-SiC", "host": "B", "guest": "Si", "share": 0.5, "nitrogen": 0}, "what": "one periodic stack of amorphous B₂Si₂O₇ and 4H-SiC(0001), with two interfaces", "formula": "B20C120H24O82Si140", "method": "Quenched from the melt with the learned potential PET-MAD, and partly relaxed in r²SCAN with the channel's inner planes held. The barriers use this stack's line-up, HSE06 edges for the channel, and dielectric-dependent PBE0 edges for the vibrating glass. The channel is two mirrored halves, whose backs are capped with hydrogen and face each other across a gap.", "check_against_measurements": {"summary": "Barriers for holes were compared with 18 photoemission values from three groups, mostly of simple oxides on GaN. A change of insulator within one group's values was 0.63 eV off, against 1.03 eV for predicting no change, but among the metal oxides alone it was hardly better than predicting no change. Barriers for electrons failed the same check (1.6 eV off, no better than no change), and oxynitrides, the interface's own dipole and the other properties are unchecked.", "properties": {"barrier for holes": {"bar": "missed, with an error in a change of 0.63 eV, where 0.5 was allowed and predicting no change gives 1.03", "least_change_taken_as_resolved": "0.65 eV"}}, "failed": {"barrier for electrons": "an error in a change of 1.63 eV, against a bar of 0.50 and 1.60 for predicting no change"}}, "known_limit": "Against 12 measured cases on GaN and SiC, ten of this method's conduction edges were within about 0.8 eV, as often high as low. MgO's was about 3 eV too low, and that of an oxide of Al and Ti 1.5 eV too high. So a change in the barrier for electrons between insulators was no better than predicting none.", "caveats": ["By our own rule, a cell is partly crystallised if its cations' strongest Bragg peak is over half a perfect crystal's. Glassy ones have 0.15 to 0.4 of it, and some lie between.", "The hybrid's gaps of these glasses can miss those of real films by about 2 eV either way. Silica's is 9.9 eV against a measured 8.9 (Afanas'ev and Stesmans, 2000), and MgO's barriers on GaN are 2.3 eV for holes and 0.1 for electrons, against a measured 1.2 and 2.8 (Supardan and colleagues, 2019)."], "against_photoemission": "This very pair wasn't compared. In the check's SiO₂ on 4H-SiC, the insulator's conduction edge over the channel's valence edge is 0.13 eV above one group's measured value, and the barrier for holes is 0.88 eV above one group's measured value. This design may miss by another amount.", "quench_ps": 13.8, "partly_crystallised": false, "strongest_bragg_peak_of_the_cations": 0.209, "barriers_ev": {"electrons": 3.525, "holes": 3.765}, "r2scan_gap_at_one_k_point_ev": 2.863, "largest_force_left_ev_angstrom": 0.121, "structure_from_learned_potential": {"lattice_angstrom": [[9.228, 5.328, 0.0], [-9.228, 5.328, 0.0], [0.0, 0.0, 45.625]], "sites_fractional": [["Si", 0.0015, 0.5028, 0.6008], ["Si", 0.1613, 0.8308, 0.6032], ["Si", 0.0014, 0.0078, 0.601], ["Si", 0.1565, 0.3352, 0.6034], ["Si", 0.3366, 0.6728, 0.6008], ["Si", 0.341, 0.1651, 0.6006], ["Si", 0.4879, 0.4925, 0.6016], ["Si", 0.6685, 0.8323, 0.5982], ["Si", 0.4932, 0.9925, 0.5986], ["Si", 0.6717, 0.3358, 0.599], ["Si", 0.8269, 0.6646, 0.6009], ["Si", 0.8196, 0.1602, 0.5996], ["C", 0.1675, 0.6696, 0.5876], ["C", 0.3265, 0.9937, 0.5866], ["C", 0.1719, 0.1732, 0.5889], ["C", 0.3254, 0.4997, 0.5882], ["C", 0.5015, 0.8322, 0.5852], ["C", 0.5021, 0.335, 0.587], ["C", 0.6592, 0.6599, 0.587], ["C", 0.8338, 0.0018, 0.5861], ["C", 0.6577, 0.1631, 0.5854], ["C", 0.8366, 0.5044, 0.5864], ["C", 0.9967, 0.835, 0.5889], ["C", 0.9915, 0.3301, 0.5874], ["Si", 0.167, 0.6677, 0.5459], ["Si", 0.3314, 0.9983, 0.5454], ["Si", 0.168, 0.1686, 0.5463], ["Si", 0.3315, 0.4998, 0.5461], ["Si", 0.5001, 0.8329, 0.5446], ["Si", 0.5004, 0.3338, 0.5455], ["Si", 0.6648, 0.6646, 0.5455], ["Si", 0.8338, 0.0007, 0.545], ["Si", 0.665, 0.1659, 0.5447], ["Si", 0.8343, 0.5011, 0.5453], ["Si", 0.9998, 0.8337, 0.5463], ["Si", 0.9987, 0.3328, 0.5458], ["C", 0.1667, 0.5, 0.5318], ["C", 0.3333, 0.8333, 0.5318], ["C", 0.1667, 1.0, 0.5318], ["C", 0.3333, 0.3333, 0.5318], ["C", 0.5, 0.6667, 0.5318], ["C", 0.5, 0.1667, 0.5318], ["C", 0.6667, 0.5, 0.5318], ["C", 0.8333, 0.8333, 0.5318], ["C", 0.6667, 1.0, 0.5318], ["C", 0.8333, 0.3333, 0.5318], ["C", 0.0, 0.6667, 0.5318], ["C", 0.0, 0.1667, 0.5318], ["Si", 0.1667, 0.5, 0.4903], ["Si", 0.3333, 0.8333, 0.4903], ["Si", 0.1667, 1.0, 0.4903], ["Si", 0.3333, 0.3333, 0.4903], ["Si", 0.5, 0.6667, 0.4903], ["Si", 0.5, 0.1667, 0.4903], ["Si", 0.6667, 0.5, 0.4903], ["Si", 0.8333, 0.8333, 0.4903], ["Si", 0.6667, 1.0, 0.4903], ["Si", 0.8333, 0.3333, 0.4903], ["Si", 0.0, 0.6667, 0.4903], ["Si", 0.0, 0.1667, 0.4903], ["C", 0.1667, 0.6667, 0.4764], ["C", 0.3333, 0.0, 0.4764], ["C", 0.1667, 0.1667, 0.4764], ["C", 0.3333, 0.5, 0.4764], ["C", 0.5, 0.8333, 0.4764], ["C", 0.5, 0.3333, 0.4764], ["C", 0.6667, 0.6667, 0.4764], ["C", 0.8333, 0.0, 0.4764], ["C", 0.6667, 0.1667, 0.4764], ["C", 0.8333, 0.5, 0.4764], ["C", 0.0, 0.8333, 0.4764], ["C", 0.0, 0.3333, 0.4764], ["Si", 0.1667, 0.6667, 0.4351], ["Si", 0.3333, 0.0, 0.4351], ["Si", 0.1667, 0.1667, 0.4351], ["Si", 0.3333, 0.5, 0.4351], ["Si", 0.5, 0.8333, 0.4351], ["Si", 0.5, 0.3333, 0.4351], ["Si", 0.6667, 0.6667, 0.4351], ["Si", 0.8333, 0.0, 0.4351], ["Si", 0.6667, 0.1667, 0.4351], ["Si", 0.8333, 0.5, 0.4351], ["Si", 0.0, 0.8333, 0.4351], ["Si", 0.0, 0.3333, 0.4351], ["C", 1.0, 0.5, 0.4214], ["C", 0.1667, 0.8333, 0.4214], ["C", 0.0, 0.0, 0.4214], ["C", 0.1667, 0.3333, 0.4214], ["C", 0.3333, 0.6667, 0.4214], ["C", 0.3333, 0.1667, 0.4214], ["C", 0.5, 0.5, 0.4214], ["C", 0.6667, 0.8333, 0.4214], ["C", 0.5, 1.0, 0.4214], ["C", 0.6667, 0.3333, 0.4214], ["C", 0.8333, 0.6667, 0.4214], ["C", 0.8333, 0.1667, 0.4214], ["Si", 1.0, 0.5, 0.3799], ["Si", 0.1667, 0.8333, 0.3799], ["Si", 0.0, 0.0, 0.3799], ["Si", 0.1667, 0.3333, 0.3799], ["Si", 0.3333, 0.6667, 0.3799], ["Si", 0.3333, 0.1667, 0.3799], ["Si", 0.5, 0.5, 0.3799], ["Si", 0.6667, 0.8333, 0.3799], ["Si", 0.5, 1.0, 0.3799], ["Si", 0.6667, 0.3333, 0.3799], ["Si", 0.8333, 0.6667, 0.3799], ["Si", 0.8333, 0.1667, 0.3799], ["C", 0.1667, 0.6667, 0.3661], ["C", 0.3333, 0.0, 0.3661], ["C", 0.1667, 0.1667, 0.3661], ["C", 0.3333, 0.5, 0.3661], ["C", 0.5, 0.8333, 0.3661], ["C", 0.5, 0.3333, 0.3661], ["C", 0.6667, 0.6667, 0.3661], ["C", 0.8333, 0.0, 0.3661], ["C", 0.6667, 0.1667, 0.3661], ["C", 0.8333, 0.5, 0.3661], ["C", 0.0, 0.8333, 0.3661], ["C", 0.0, 0.3333, 0.3661], ["H", 0.1667, 0.6667, 0.3426], ["H", 0.3333, 0.0, 0.3426], ["H", 0.1667, 0.1667, 0.3426], ["H", 0.3333, 0.5, 0.3426], ["H", 0.5, 0.8333, 0.3426], ["H", 0.5, 0.3333, 0.3426], ["H", 0.6667, 0.6667, 0.3426], ["H", 0.8333, 0.0, 0.3426], ["H", 0.6667, 0.1667, 0.3426], ["H", 0.8333, 0.5, 0.3426], ["H", 0.0, 0.8333, 0.3426], ["H", 0.0, 0.3333, 0.3426], ["Si", 0.0059, 0.5096, 0.0001], ["Si", 0.1663, 0.8313, 0.9999], ["Si", 0.0021, 0.0054, 0.9994], ["Si", 0.1711, 0.3412, 0.0002], ["Si", 0.3348, 0.6703, 0.004], ["Si", 0.34, 0.1738, 0.9993], ["Si", 0.4974, 0.5063, 0.0005], ["Si", 0.6657, 0.8436, 0.9996], ["Si", 0.5015, 0.0005, 0.0001], ["Si", 0.6614, 0.336, 0.9993], ["Si", 0.8325, 0.6709, 0.0009], ["Si", 0.8387, 0.1779, 0.9989], ["C", 0.1681, 0.6707, 0.0158], ["C", 0.3338, 0.0023, 0.0122], ["C", 0.1701, 0.1714, 0.0125], ["C", 0.3339, 0.5027, 0.0161], ["C", 0.5013, 0.8378, 0.0154], ["C", 0.5007, 0.3405, 0.0143], ["C", 0.6666, 0.674, 0.0127], ["C", 0.8357, 0.0075, 0.0129], ["C", 0.6677, 0.1712, 0.0128], ["C", 0.8328, 0.5021, 0.0125], ["C", 0.001, 0.8369, 0.0132], ["C", 0.0036, 0.3406, 0.0133], ["Si", 0.1666, 0.6672, 0.0562], ["Si", 0.3334, 0.0002, 0.0546], ["Si", 0.1675, 0.1676, 0.0547], ["Si", 0.3332, 0.4997, 0.0563], ["Si", 0.5006, 0.8344, 0.056], ["Si", 0.4999, 0.3346, 0.0553], ["Si", 0.6664, 0.6681, 0.055], ["Si", 0.8337, 0.0015, 0.0548], ["Si", 0.667, 0.1675, 0.0547], ["Si", 0.833, 0.4999, 0.0548], ["Si", 0.0003, 0.8341, 0.055], ["Si", 0.0006, 0.3346, 0.055], ["C", 0.1667, 0.5, 0.0689], ["C", 0.3333, 0.8333, 0.0689], ["C", 0.1667, 1.0, 0.0689], ["C", 0.3333, 0.3333, 0.0689], ["C", 0.5, 0.6667, 0.0689], ["C", 0.5, 0.1667, 0.0689], ["C", 0.6667, 0.5, 0.0689], ["C", 0.8333, 0.8333, 0.0689], ["C", 0.6667, 1.0, 0.0689], ["C", 0.8333, 0.3333, 0.0689], ["C", 0.0, 0.6667, 0.0689], ["C", 0.0, 0.1667, 0.0689], ["Si", 0.1667, 0.5, 0.1104], ["Si", 0.3333, 0.8333, 0.1104], ["Si", 0.1667, 1.0, 0.1104], ["Si", 0.3333, 0.3333, 0.1104], ["Si", 0.5, 0.6667, 0.1104], ["Si", 0.5, 0.1667, 0.1104], ["Si", 0.6667, 0.5, 0.1104], ["Si", 0.8333, 0.8333, 0.1104], ["Si", 0.6667, 1.0, 0.1104], ["Si", 0.8333, 0.3333, 0.1104], ["Si", 0.0, 0.6667, 0.1104], ["Si", 0.0, 0.1667, 0.1104], ["C", 0.1667, 0.6667, 0.1242], ["C", 0.3333, 0.0, 0.1242], ["C", 0.1667, 0.1667, 0.1242], ["C", 0.3333, 0.5, 0.1242], ["C", 0.5, 0.8333, 0.1242], ["C", 0.5, 0.3333, 0.1242], ["C", 0.6667, 0.6667, 0.1242], ["C", 0.8333, 0.0, 0.1242], ["C", 0.6667, 0.1667, 0.1242], ["C", 0.8333, 0.5, 0.1242], ["C", 0.0, 0.8333, 0.1242], ["C", 0.0, 0.3333, 0.1242], ["Si", 0.1667, 0.6667, 0.1656], ["Si", 0.3333, 0.0, 0.1656], ["Si", 0.1667, 0.1667, 0.1656], ["Si", 0.3333, 0.5, 0.1656], ["Si", 0.5, 0.8333, 0.1656], ["Si", 0.5, 0.3333, 0.1656], ["Si", 0.6667, 0.6667, 0.1656], ["Si", 0.8333, 0.0, 0.1656], ["Si", 0.6667, 0.1667, 0.1656], ["Si", 0.8333, 0.5, 0.1656], ["Si", 0.0, 0.8333, 0.1656], ["Si", 0.0, 0.3333, 0.1656], ["C", 1.0, 0.5, 0.1792], ["C", 0.1667, 0.8333, 0.1792], ["C", 0.0, 0.0, 0.1792], ["C", 0.1667, 0.3333, 0.1792], ["C", 0.3333, 0.6667, 0.1792], ["C", 0.3333, 0.1667, 0.1792], ["C", 0.5, 0.5, 0.1792], ["C", 0.6667, 0.8333, 0.1792], ["C", 0.5, 1.0, 0.1792], ["C", 0.6667, 0.3333, 0.1792], ["C", 0.8333, 0.6667, 0.1792], ["C", 0.8333, 0.1667, 0.1792], ["Si", 1.0, 0.5, 0.2207], ["Si", 0.1667, 0.8333, 0.2207], ["Si", 0.0, 0.0, 0.2207], ["Si", 0.1667, 0.3333, 0.2207], ["Si", 0.3333, 0.6667, 0.2207], ["Si", 0.3333, 0.1667, 0.2207], ["Si", 0.5, 0.5, 0.2207], ["Si", 0.6667, 0.8333, 0.2207], ["Si", 0.5, 1.0, 0.2207], ["Si", 0.6667, 0.3333, 0.2207], ["Si", 0.8333, 0.6667, 0.2207], ["Si", 0.8333, 0.1667, 0.2207], ["C", 0.1667, 0.6667, 0.2346], ["C", 0.3333, 0.0, 0.2346], ["C", 0.1667, 0.1667, 0.2346], ["C", 0.3333, 0.5, 0.2346], ["C", 0.5, 0.8333, 0.2346], ["C", 0.5, 0.3333, 0.2346], ["C", 0.6667, 0.6667, 0.2346], ["C", 0.8333, 0.0, 0.2346], ["C", 0.6667, 0.1667, 0.2346], ["C", 0.8333, 0.5, 0.2346], ["C", 0.0, 0.8333, 0.2346], ["C", 0.0, 0.3333, 0.2346], ["H", 0.1667, 0.6667, 0.258], ["H", 0.3333, 0.0, 0.258], ["H", 0.1667, 0.1667, 0.258], ["H", 0.3333, 0.5, 0.258], ["H", 0.5, 0.8333, 0.258], ["H", 0.5, 0.3333, 0.258], ["H", 0.6667, 0.6667, 0.258], ["H", 0.8333, 0.0, 0.258], ["H", 0.6667, 0.1667, 0.258], ["H", 0.8333, 0.5, 0.258], ["H", 0.0, 0.8333, 0.258], ["H", 0.0, 0.3333, 0.258], ["O", 0.0864, 1.0, 0.7362], ["O", 0.3494, 0.7193, 0.714], ["B", 0.1324, 0.2303, 0.8229], ["B", 0.3083, 0.3955, 0.7544], ["O", 0.6587, 0.8709, 0.964], ["O", 0.3796, 0.1553, 0.6346], ["O", 0.5493, 0.6985, 0.8648], ["O", 0.3245, 0.5596, 0.9184], ["Si", 0.8758, 0.9493, 0.8107], ["B", 0.9796, 0.0054, 0.9347], ["O", 0.3991, 0.5146, 0.691], ["O", 0.0912, 0.8314, 0.7784], ["O", 0.0954, 0.3277, 0.8331], ["O", 0.8986, 0.7298, 0.7367], ["O", 0.6494, 0.3755, 0.881], ["Si", 0.4151, 0.7213, 0.8564], ["O", 0.0281, 0.5395, 0.9646], ["O", 0.6138, 0.4623, 0.675], ["Si", 0.5998, 0.9895, 0.8148], ["O", 0.1936, 0.3701, 0.9644], ["B", 0.124, 0.6697, 0.9508], ["O", 0.2612, 0.2648, 0.7412], ["B", 0.5003, 0.28, 0.9491], ["O", 0.6336, 0.3334, 0.9636], ["O", 0.5167, 0.9898, 0.9644], ["O", 0.7783, 0.1415, 0.6346], ["Si", 0.0465, 0.4111, 0.6601], ["O", 0.684, 0.8329, 0.6332], ["O", 0.1753, 0.6715, 0.9237], ["O", 0.0207, 0.5115, 0.6365], ["O", 0.7814, 0.5833, 0.8507], ["O", 0.5484, 0.9451, 0.7813], ["O", 0.3899, 0.4279, 0.7791], ["Si", 0.7546, 0.6148, 0.6695], ["O", 0.0546, 0.596, 0.7879], ["Si", 0.957, 0.6435, 0.7167], ["O", 0.1445, 0.4864, 0.6885], ["Si", 0.1073, 0.1539, 0.7266], ["B", 0.8979, 0.8278, 0.895], ["O", 0.8529, 0.2029, 0.9634], ["B", 0.3905, 0.3396, 0.8013], ["O", 0.5654, 0.5348, 0.8977], ["Si", 0.7339, 0.2387, 0.6561], ["O", 0.9369, 0.5112, 0.7372], ["O", 0.4455, 0.9531, 0.7314], ["O", 0.2722, 0.4896, 0.7419], ["B", 0.8764, 0.2003, 0.7495], ["O", 0.1536, 0.8208, 0.6395], ["B", 0.8651, 0.7301, 0.8488], ["O", 0.3081, 0.9888, 0.6816], ["O", 0.8568, 0.5841, 0.9161], ["O", 0.8414, 0.8004, 0.8268], ["B", 0.2768, 0.6546, 0.909], ["O", 0.4753, 0.5137, 0.9645], ["O", 0.9246, 0.3092, 0.7701], ["B", 0.9521, 0.3911, 0.883], ["B", 0.6149, 0.9609, 0.9506], ["B", 0.1618, 0.4514, 0.8499], ["O", 0.5381, 0.8547, 0.6733], ["B", 0.3436, 0.8094, 0.7343], ["O", 0.4472, 0.463, 0.6365], ["Si", 0.4213, 0.1449, 0.6686], ["O", 0.7518, 0.7806, 0.896], ["O", 0.7724, 0.4166, 0.7894], ["O", 0.679, 0.0324, 0.9252], ["O", 0.492, 0.3144, 0.9212], ["O", 0.0184, 0.8947, 0.6779], ["B", 0.1353, 0.7306, 0.7747], ["Si", 0.6873, 0.8533, 0.6683], ["Si", 0.5711, 0.0525, 0.754], ["O", 0.3364, 0.6593, 0.9685], ["O", 0.5524, 0.1864, 0.7653], ["Si", 0.1483, 0.8583, 0.6744], ["O", 0.956, 0.1066, 0.9215], ["Si", 0.3327, 0.5199, 0.952], ["O", 0.8143, 0.6575, 0.6364], ["O", 0.7507, 0.9877, 0.8184], ["O", 0.4803, 0.9617, 0.6342], ["Si", 0.9915, 0.0283, 0.6709], ["O", 0.2869, 0.5725, 0.8413], ["O", 0.2734, 0.2661, 0.8189], ["O", 0.9822, 0.8998, 0.9188], ["O", 0.4771, 0.8665, 0.8363], ["O", 0.8307, 0.9967, 0.6794], ["O", 0.8238, 0.6743, 0.9647], ["O", 0.884, 0.3159, 0.6748], ["O", 0.0965, 0.4418, 0.8767], ["Si", 0.8465, 0.1665, 0.9281], ["O", 0.6249, 0.1549, 0.8186], ["Si", 0.9883, 0.8685, 0.7579], ["O", 0.1274, 0.3431, 0.6393], ["B", 0.4586, 0.8385, 0.6485], ["O", 0.9758, 0.1715, 0.7382], ["O", 0.1005, 0.1639, 0.691], ["Si", 0.9204, 0.4588, 0.7715], ["O", 0.5094, 0.3278, 0.8077], ["O", 0.8846, 0.91, 0.7765], ["O", 0.0098, 0.0413, 0.6359], ["O", 0.3644, 0.7034, 0.6368], ["O", 0.7346, 0.1178, 0.7412], ["B", 0.6236, 0.6691, 0.8853], ["B", 0.8408, 0.6278, 0.9397], ["O", 0.0067, 0.011, 0.9642], ["Si", 0.4496, 0.4235, 0.6712], ["O", 0.886, 0.4424, 0.8651], ["B", 0.7746, 0.4704, 0.8668], ["O", 0.7057, 0.342, 0.6338], ["O", 0.8839, 0.2994, 0.9064], ["O", 0.2492, 0.756, 0.7576], ["O", 0.3425, 0.7433, 0.8858], ["O", 0.8666, 0.5867, 0.6872], ["O", 0.5849, 0.1718, 0.6752], ["O", 0.1583, 0.7997, 0.9645], ["O", 0.9611, 0.8094, 0.8709], ["O", 0.3713, 0.1917, 0.9639], ["B", 0.5735, 0.4118, 0.8996], ["O", 0.7056, 0.7254, 0.6825], ["Si", 0.6159, 0.2726, 0.796], ["Si", 0.2891, 0.5506, 0.7086], ["O", 0.1177, 0.7472, 0.7018], ["O", 0.0297, 0.0886, 0.8188], ["O", 0.3772, 0.2577, 0.6826]]}, "structure_after_r2scan": {"lattice_angstrom": [[9.228, 5.328, 0.0], [-9.228, 5.328, 0.0], [0.0, 0.0, 45.625]], "sites_fractional": [["Si", 0.002, 0.4989, 0.601], ["Si", 0.1614, 0.8271, 0.6025], ["Si", 0.0012, 0.0026, 0.601], ["Si", 0.1563, 0.3301, 0.6031], ["Si", 0.3363, 0.6689, 0.6006], ["Si", 0.3405, 0.1608, 0.6007], ["Si", 0.4863, 0.4875, 0.6013], ["Si", 0.6689, 0.8286, 0.5985], ["Si", 0.4931, 0.989, 0.5986], ["Si", 0.6719, 0.3317, 0.599], ["Si", 0.8276, 0.661, 0.6011], ["Si", 0.8198, 0.1564, 0.5995], ["C", 0.1672, 0.6658, 0.5875], ["C", 0.3267, 0.9906, 0.5864], ["C", 0.1714, 0.1688, 0.589], ["C", 0.325, 0.4962, 0.5879], ["C", 0.5022, 0.8292, 0.5852], ["C", 0.502, 0.3309, 0.5871], ["C", 0.6591, 0.6562, 0.5873], ["C", 0.8341, 0.9982, 0.5862], ["C", 0.6578, 0.1596, 0.5853], ["C", 0.8368, 0.5011, 0.5867], ["C", 0.9963, 0.8312, 0.5886], ["C", 0.9915, 0.3267, 0.5874], ["Si", 0.1669, 0.6669, 0.5459], ["Si", 0.3315, 0.9978, 0.5454], ["Si", 0.168, 0.1679, 0.5464], ["Si", 0.3313, 0.4993, 0.546], ["Si", 0.5003, 0.8325, 0.5447], ["Si", 0.5006, 0.3332, 0.5456], ["Si", 0.6647, 0.6638, 0.5457], ["Si", 0.8339, 0.0001, 0.5452], ["Si", 0.6647, 0.1653, 0.5448], ["Si", 0.8345, 0.5007, 0.5455], ["Si", 0.9996, 0.833, 0.5463], ["Si", 0.9985, 0.3322, 0.5458], ["C", 0.1667, 0.5, 0.5318], ["C", 0.3333, 0.8333, 0.5318], ["C", 0.1667, 1.0, 0.5318], ["C", 0.3333, 0.3333, 0.5318], ["C", 0.5, 0.6667, 0.5318], ["C", 0.5, 0.1667, 0.5318], ["C", 0.6667, 0.5, 0.5318], ["C", 0.8333, 0.8333, 0.5318], ["C", 0.6667, 1.0, 0.5318], ["C", 0.8333, 0.3333, 0.5318], ["C", 0.0, 0.6667, 0.5318], ["C", 0.0, 0.1667, 0.5318], ["Si", 0.1667, 0.5, 0.4903], ["Si", 0.3333, 0.8333, 0.4903], ["Si", 0.1667, 1.0, 0.4903], ["Si", 0.3333, 0.3333, 0.4903], ["Si", 0.5, 0.6667, 0.4903], ["Si", 0.5, 0.1667, 0.4903], ["Si", 0.6667, 0.5, 0.4903], ["Si", 0.8333, 0.8333, 0.4903], ["Si", 0.6667, 1.0, 0.4903], ["Si", 0.8333, 0.3333, 0.4903], ["Si", 0.0, 0.6667, 0.4903], ["Si", 0.0, 0.1667, 0.4903], ["C", 0.1667, 0.6667, 0.4764], ["C", 0.3333, 0.0, 0.4764], ["C", 0.1667, 0.1667, 0.4764], ["C", 0.3333, 0.5, 0.4764], ["C", 0.5, 0.8333, 0.4764], ["C", 0.5, 0.3333, 0.4764], ["C", 0.6667, 0.6667, 0.4764], ["C", 0.8333, 0.0, 0.4764], ["C", 0.6667, 0.1667, 0.4764], ["C", 0.8333, 0.5, 0.4764], ["C", 0.0, 0.8333, 0.4764], ["C", 0.0, 0.3333, 0.4764], ["Si", 0.1667, 0.6667, 0.4351], ["Si", 0.3333, 0.0, 0.4351], ["Si", 0.1667, 0.1667, 0.4351], ["Si", 0.3333, 0.5, 0.4351], ["Si", 0.5, 0.8333, 0.4351], ["Si", 0.5, 0.3333, 0.4351], ["Si", 0.6667, 0.6667, 0.4351], ["Si", 0.8333, 0.0, 0.4351], ["Si", 0.6667, 0.1667, 0.4351], ["Si", 0.8333, 0.5, 0.4351], ["Si", 0.0, 0.8333, 0.4351], ["Si", 0.0, 0.3333, 0.4351], ["C", 1.0, 0.5, 0.4214], ["C", 0.1667, 0.8333, 0.4214], ["C", 0.0, 0.0, 0.4214], ["C", 0.1667, 0.3333, 0.4214], ["C", 0.3333, 0.6667, 0.4214], ["C", 0.3333, 0.1667, 0.4214], ["C", 0.5, 0.5, 0.4214], ["C", 0.6667, 0.8333, 0.4214], ["C", 0.5, 1.0, 0.4214], ["C", 0.6667, 0.3333, 0.4214], ["C", 0.8333, 0.6667, 0.4214], ["C", 0.8333, 0.1667, 0.4214], ["Si", 1.0, 0.5, 0.3799], ["Si", 0.1667, 0.8333, 0.3799], ["Si", 0.0, 0.0, 0.3799], ["Si", 0.1667, 0.3333, 0.3799], ["Si", 0.3333, 0.6667, 0.3799], ["Si", 0.3333, 0.1667, 0.3799], ["Si", 0.5, 0.5, 0.3799], ["Si", 0.6667, 0.8333, 0.3799], ["Si", 0.5, 1.0, 0.3799], ["Si", 0.6667, 0.3333, 0.3799], ["Si", 0.8333, 0.6667, 0.3799], ["Si", 0.8333, 0.1667, 0.3799], ["C", 0.1667, 0.6667, 0.3661], ["C", 0.3333, 0.0, 0.3661], ["C", 0.1667, 0.1667, 0.3661], ["C", 0.3333, 0.5, 0.3661], ["C", 0.5, 0.8333, 0.3661], ["C", 0.5, 0.3333, 0.3661], ["C", 0.6667, 0.6667, 0.3661], ["C", 0.8333, 0.0, 0.3661], ["C", 0.6667, 0.1667, 0.3661], ["C", 0.8333, 0.5, 0.3661], ["C", 0.0, 0.8333, 0.3661], ["C", 0.0, 0.3333, 0.3661], ["H", 0.1667, 0.6667, 0.3426], ["H", 0.3333, 0.0, 0.3426], ["H", 0.1667, 0.1667, 0.3426], ["H", 0.3333, 0.5, 0.3426], ["H", 0.5, 0.8333, 0.3426], ["H", 0.5, 0.3333, 0.3426], ["H", 0.6667, 0.6667, 0.3426], ["H", 0.8333, 0.0, 0.3426], ["H", 0.6667, 0.1667, 0.3426], ["H", 0.8333, 0.5, 0.3426], ["H", 0.0, 0.8333, 0.3426], ["H", 0.0, 0.3333, 0.3426], ["Si", 0.0064, 0.5071, 0.0], ["Si", 0.1673, 0.8289, 0.9996], ["Si", 0.0028, 0.002, 0.9993], ["Si", 0.1711, 0.3386, 0.0002], ["Si", 0.3357, 0.668, 0.0038], ["Si", 0.3397, 0.1708, 0.9994], ["Si", 0.4981, 0.5033, 0.0006], ["Si", 0.6661, 0.8406, 0.9997], ["Si", 0.5021, 0.9983, 0.0], ["Si", 0.6619, 0.333, 0.9996], ["Si", 0.8326, 0.6679, 0.0006], ["Si", 0.8396, 0.1744, 0.999], ["C", 0.169, 0.6686, 0.0157], ["C", 0.3342, 1.0, 0.0122], ["C", 0.17, 0.169, 0.0124], ["C", 0.3345, 0.5007, 0.016], ["C", 0.5015, 0.8355, 0.0154], ["C", 0.501, 0.3379, 0.0144], ["C", 0.6672, 0.6715, 0.0126], ["C", 0.8366, 0.0046, 0.0129], ["C", 0.6687, 0.1689, 0.0128], ["C", 0.8333, 0.5, 0.0125], ["C", 0.0014, 0.8339, 0.013], ["C", 0.0037, 0.3382, 0.0132], ["Si", 0.1668, 0.6669, 0.056], ["Si", 0.3333, 0.9996, 0.0546], ["Si", 0.1675, 0.1673, 0.0546], ["Si", 0.3333, 0.4994, 0.0562], ["Si", 0.5005, 0.834, 0.0559], ["Si", 0.4999, 0.3342, 0.0553], ["Si", 0.6664, 0.6677, 0.0549], ["Si", 0.8338, 0.0009, 0.0547], ["Si", 0.6671, 0.167, 0.0547], ["Si", 0.8331, 0.4994, 0.0547], ["Si", 0.0004, 0.8334, 0.0548], ["Si", 0.0007, 0.3343, 0.0549], ["C", 0.1667, 0.5, 0.0689], ["C", 0.3333, 0.8333, 0.0689], ["C", 0.1667, 1.0, 0.0689], ["C", 0.3333, 0.3333, 0.0689], ["C", 0.5, 0.6667, 0.0689], ["C", 0.5, 0.1667, 0.0689], ["C", 0.6667, 0.5, 0.0689], ["C", 0.8333, 0.8333, 0.0689], ["C", 0.6667, 1.0, 0.0689], ["C", 0.8333, 0.3333, 0.0689], ["C", 0.0, 0.6667, 0.0689], ["C", 0.0, 0.1667, 0.0689], ["Si", 0.1667, 0.5, 0.1104], ["Si", 0.3333, 0.8333, 0.1104], ["Si", 0.1667, 1.0, 0.1104], ["Si", 0.3333, 0.3333, 0.1104], ["Si", 0.5, 0.6667, 0.1104], ["Si", 0.5, 0.1667, 0.1104], ["Si", 0.6667, 0.5, 0.1104], ["Si", 0.8333, 0.8333, 0.1104], ["Si", 0.6667, 1.0, 0.1104], ["Si", 0.8333, 0.3333, 0.1104], ["Si", 0.0, 0.6667, 0.1104], ["Si", 0.0, 0.1667, 0.1104], ["C", 0.1667, 0.6667, 0.1242], ["C", 0.3333, 0.0, 0.1242], ["C", 0.1667, 0.1667, 0.1242], ["C", 0.3333, 0.5, 0.1242], ["C", 0.5, 0.8333, 0.1242], ["C", 0.5, 0.3333, 0.1242], ["C", 0.6667, 0.6667, 0.1242], ["C", 0.8333, 0.0, 0.1242], ["C", 0.6667, 0.1667, 0.1242], ["C", 0.8333, 0.5, 0.1242], ["C", 0.0, 0.8333, 0.1242], ["C", 0.0, 0.3333, 0.1242], ["Si", 0.1667, 0.6667, 0.1656], ["Si", 0.3333, 0.0, 0.1656], ["Si", 0.1667, 0.1667, 0.1656], ["Si", 0.3333, 0.5, 0.1656], ["Si", 0.5, 0.8333, 0.1656], ["Si", 0.5, 0.3333, 0.1656], ["Si", 0.6667, 0.6667, 0.1656], ["Si", 0.8333, 0.0, 0.1656], ["Si", 0.6667, 0.1667, 0.1656], ["Si", 0.8333, 0.5, 0.1656], ["Si", 0.0, 0.8333, 0.1656], ["Si", 0.0, 0.3333, 0.1656], ["C", 1.0, 0.5, 0.1792], ["C", 0.1667, 0.8333, 0.1792], ["C", 0.0, 0.0, 0.1792], ["C", 0.1667, 0.3333, 0.1792], ["C", 0.3333, 0.6667, 0.1792], ["C", 0.3333, 0.1667, 0.1792], ["C", 0.5, 0.5, 0.1792], ["C", 0.6667, 0.8333, 0.1792], ["C", 0.5, 1.0, 0.1792], ["C", 0.6667, 0.3333, 0.1792], ["C", 0.8333, 0.6667, 0.1792], ["C", 0.8333, 0.1667, 0.1792], ["Si", 1.0, 0.5, 0.2207], ["Si", 0.1667, 0.8333, 0.2207], ["Si", 0.0, 0.0, 0.2207], ["Si", 0.1667, 0.3333, 0.2207], ["Si", 0.3333, 0.6667, 0.2207], ["Si", 0.3333, 0.1667, 0.2207], ["Si", 0.5, 0.5, 0.2207], ["Si", 0.6667, 0.8333, 0.2207], ["Si", 0.5, 1.0, 0.2207], ["Si", 0.6667, 0.3333, 0.2207], ["Si", 0.8333, 0.6667, 0.2207], ["Si", 0.8333, 0.1667, 0.2207], ["C", 0.1667, 0.6667, 0.2346], ["C", 0.3333, 0.0, 0.2346], ["C", 0.1667, 0.1667, 0.2346], ["C", 0.3333, 0.5, 0.2346], ["C", 0.5, 0.8333, 0.2346], ["C", 0.5, 0.3333, 0.2346], ["C", 0.6667, 0.6667, 0.2346], ["C", 0.8333, 0.0, 0.2346], ["C", 0.6667, 0.1667, 0.2346], ["C", 0.8333, 0.5, 0.2346], ["C", 0.0, 0.8333, 0.2346], ["C", 0.0, 0.3333, 0.2346], ["H", 0.1667, 0.6667, 0.258], ["H", 0.3333, 0.0, 0.258], ["H", 0.1667, 0.1667, 0.258], ["H", 0.3333, 0.5, 0.258], ["H", 0.5, 0.8333, 0.258], ["H", 0.5, 0.3333, 0.258], ["H", 0.6667, 0.6667, 0.258], ["H", 0.8333, 0.0, 0.258], ["H", 0.6667, 0.1667, 0.258], ["H", 0.8333, 0.5, 0.258], ["H", 0.0, 0.8333, 0.258], ["H", 0.0, 0.3333, 0.258], ["O", 0.1122, 0.9822, 0.7374], ["O", 0.347, 0.6983, 0.7135], ["B", 0.1505, 0.204, 0.8246], ["B", 0.318, 0.3778, 0.7541], ["O", 0.6578, 0.866, 0.964], ["O", 0.3794, 0.1471, 0.6346], ["O", 0.5593, 0.6869, 0.8679], ["O", 0.3295, 0.5543, 0.9185], ["Si", 0.8914, 0.9303, 0.8122], ["B", 0.9839, 0.9931, 0.9348], ["O", 0.4012, 0.5011, 0.6908], ["O", 0.0991, 0.8061, 0.7805], ["O", 0.1201, 0.3063, 0.8346], ["O", 0.9126, 0.7176, 0.7377], ["O", 0.6605, 0.3555, 0.8819], ["Si", 0.4258, 0.7058, 0.8574], ["O", 0.0303, 0.5368, 0.9645], ["O", 0.6136, 0.4535, 0.6714], ["Si", 0.615, 0.9695, 0.8147], ["O", 0.1942, 0.3665, 0.9644], ["B", 0.1284, 0.6662, 0.9506], ["O", 0.2798, 0.2514, 0.7397], ["B", 0.4998, 0.2684, 0.9493], ["O", 0.6331, 0.327, 0.9639], ["O", 0.5174, 0.9869, 0.9643], ["O", 0.7773, 0.1331, 0.6345], ["Si", 0.046, 0.4003, 0.6601], ["O", 0.6862, 0.8264, 0.6334], ["O", 0.18, 0.666, 0.9235], ["O", 0.0246, 0.5053, 0.6368], ["O", 0.7886, 0.5632, 0.8518], ["O", 0.5659, 0.9241, 0.781], ["O", 0.3957, 0.4073, 0.7794], ["Si", 0.7558, 0.6072, 0.6695], ["O", 0.0753, 0.5738, 0.7866], ["Si", 0.961, 0.6273, 0.7164], ["O", 0.1433, 0.4656, 0.689], ["Si", 0.1255, 0.132, 0.7267], ["B", 0.9081, 0.8129, 0.8959], ["O", 0.8562, 0.1943, 0.9634], ["B", 0.4031, 0.3171, 0.8002], ["O", 0.5747, 0.5149, 0.8983], ["Si", 0.7335, 0.2301, 0.656], ["O", 0.9468, 0.496, 0.7366], ["O", 0.4692, 0.9335, 0.7303], ["O", 0.2766, 0.4695, 0.7421], ["B", 0.8954, 0.1782, 0.7494], ["O", 0.1549, 0.8147, 0.6386], ["B", 0.8717, 0.7094, 0.8497], ["O", 0.3054, 0.9771, 0.6817], ["O", 0.8626, 0.5677, 0.9175], ["O", 0.8473, 0.7767, 0.8272], ["B", 0.2815, 0.6486, 0.9089], ["O", 0.4765, 0.508, 0.9645], ["O", 0.945, 0.293, 0.7683], ["B", 0.9639, 0.376, 0.8831], ["B", 0.6144, 0.9561, 0.9507], ["B", 0.1787, 0.4313, 0.8508], ["O", 0.5392, 0.8479, 0.6731], ["B", 0.3581, 0.7944, 0.7341], ["O", 0.436, 0.4496, 0.6358], ["Si", 0.4203, 0.133, 0.6684], ["O", 0.7618, 0.7618, 0.8982], ["O", 0.7903, 0.395, 0.789], ["O", 0.6791, 0.0263, 0.9252], ["O", 0.4944, 0.2911, 0.9206], ["O", 0.0132, 0.8738, 0.6781], ["B", 0.1504, 0.7122, 0.7751], ["Si", 0.6873, 0.8446, 0.6685], ["Si", 0.5912, 0.0312, 0.7536], ["O", 0.3383, 0.6553, 0.9683], ["O", 0.5721, 0.1657, 0.7642], ["Si", 0.1475, 0.8439, 0.6737], ["O", 0.9512, 0.087, 0.9213], ["Si", 0.3347, 0.5154, 0.9522], ["O", 0.821, 0.6542, 0.6368], ["O", 0.7676, 0.9722, 0.8185], ["O", 0.4789, 0.9555, 0.6342], ["Si", 0.9918, 0.0112, 0.6712], ["O", 0.3027, 0.5541, 0.8423], ["O", 0.2871, 0.2341, 0.8175], ["O", 0.9949, 0.8916, 0.9189], ["O", 0.4917, 0.8468, 0.8359], ["O", 0.8334, 0.9862, 0.6796], ["O", 0.8202, 0.6649, 0.9644], ["O", 0.8833, 0.3072, 0.6746], ["O", 0.1073, 0.4231, 0.8767], ["Si", 0.8486, 0.1546, 0.9284], ["O", 0.6378, 0.1343, 0.8179], ["Si", 0.0072, 0.8532, 0.7593], ["O", 0.1237, 0.3308, 0.6391], ["B", 0.4586, 0.8323, 0.6484], ["O", 0.9938, 0.1444, 0.7397], ["O", 0.108, 0.1412, 0.6914], ["Si", 0.9372, 0.4401, 0.7705], ["O", 0.5263, 0.3106, 0.8051], ["O", 0.9088, 0.901, 0.7778], ["O", 0.012, 0.0288, 0.6363], ["O", 0.3645, 0.6979, 0.6366], ["O", 0.7542, 0.0945, 0.741], ["B", 0.6325, 0.6518, 0.8875], ["B", 0.8402, 0.6127, 0.9404], ["O", 0.0106, 0.0026, 0.9642], ["Si", 0.4485, 0.4115, 0.67], ["O", 0.8983, 0.4273, 0.865], ["B", 0.7843, 0.4512, 0.8674], ["O", 0.7083, 0.3347, 0.6337], ["O", 0.8953, 0.2889, 0.9068], ["O", 0.2674, 0.7545, 0.7577], ["O", 0.3464, 0.7328, 0.8851], ["O", 0.8559, 0.5691, 0.689], ["O", 0.5842, 0.1611, 0.6749], ["O", 0.1626, 0.7964, 0.9642], ["O", 0.9671, 0.7905, 0.8716], ["O", 0.3702, 0.1857, 0.964], ["B", 0.5815, 0.3908, 0.9], ["O", 0.7033, 0.7149, 0.6827], ["Si", 0.6322, 0.2522, 0.795], ["Si", 0.2884, 0.53, 0.7089], ["O", 0.1165, 0.7249, 0.6994], ["O", 0.0432, 0.0627, 0.8233], ["O", 0.381, 0.2484, 0.6826]]}, "definitions": "The barrier for holes is the channel's valence edge less the insulator's, and that for electrons is the insulator's conduction edge less the channel's. By our own rule, the glass's valence edge passes over one filled level for every 20 anions, which in oxides usually puts it 0.2 to 0.7 eV under the highest, and with nitrogen can put it further. Its conduction edge passes over up to as many empty levels that are spread over fewer than ten atoms.", "run_times": ["r²SCAN and HSE06 on the channel's crystal (8 atoms): 8 s on 16 vCPUs (Intel Xeon).", "melt, quench and vibrations of the glass with PET-MAD, 6 runs (121 atoms): 1,122 to 1,188 s each on 4 vCPUs (Intel Xeon).", "r²SCAN relaxation of the glass in the DFT code, 6 runs (121 atoms): 136 to 361 s each on 16 vCPUs (AMD EPYC, Intel Xeon).", "levels of the glass in the DFT code, once with HSE06 and twice with dielectric-dependent PBE0, 6 runs (121 atoms): 180 to 384 s each on 16 vCPUs (AMD EPYC, Intel Xeon).", "melt and quench of the insulator on the channel with PET-MAD, 10 runs (290 atoms): 1,179 to 2,809 s each on 16 vCPUs (AMD EPYC).", "r²SCAN relaxation of the stack in the DFT code, 10 runs (386 atoms): 188 to 384 s each on 16 vCPUs (AMD EPYC, Intel Xeon)."]}